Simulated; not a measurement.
{"formula": "AgFeP2O7", "space_group": "P2_1/c", "property": "magnetic ordering temperature, exchange couplings and magnons", "method": {"name": "r²SCAN+U (U = 2.5 eV on Fe) fit to collinear orders' energies, with a classical Monte Carlo", "program": "The DFT code and UppASD 6.0.2", "known_error": "On oxides and fluorides with a U it was mostly too low, and came within a quarter of the measured ordering temperature for 7 of 9 in our first test but only 1 of 11 in a second, where it gave 0.1 to 2 times the measured one, and it was far too high for a ferromagnetic iodide."}, "notes": ["The couplings are from the energies of collinear orders, with the relaxed crystal held. 23 runs were made, in cells of up to 88 atoms. The k-meshes have 12 to 27 points.", "The magnons are from linear spin-wave theory without anisotropy.", "The Curie–Weiss temperature is much rougher than an ordering temperature, and can have the wrong sign where couplings compete.", "A coupling's neighbours are the number of such pairs that an atom of its first site has, on average.", "With the same couplings, quantum spins S would have mean-field and Curie–Weiss temperatures (S + 1)/S times as large as these classical ones.", "With a U the couplings and magnons may still be too strong. Classical spins order too low, which can hide that in the temperature.", "The remaining notes are on the crystal's structure and ground state.", "In our tests on oxides, the gap in r²SCAN with a U missed measured ones by 0.5 eV on average, and was about as often too wide as too narrow.", "r²SCAN+U can choose the wrong magnetic order, or give one to a crystal that really has none."], "structure": {"cell": {"a": 7.362, "b": 8.016, "c": 9.606, "beta": 111.85}, "sites": [["Ag", "4e", 0.2009, 0.0259, 0.1841], ["Fe", "4e", 0.2405, 0.008, 0.7478], ["P", "4e", 0.1754, 0.7079, 0.9521], ["P", "4e", 0.4235, 0.2465, 0.0428], ["O", "4e", 0.0366, 0.5843, 0.8456], ["O", "4e", 0.141, 0.6114, 0.3962], ["O", "4e", 0.1879, 0.6973, 0.113], ["O", "4e", 0.311, 0.2094, 0.8785], ["O", "4e", 0.3133, 0.1336, 0.6028], ["O", "4e", 0.3821, 0.6536, 0.9446], ["O", "4e", 0.4887, 0.0892, 0.1393]], "relaxed_in": "r²SCAN+U (U = 2.5 eV on Fe)", "starting_structure": "a measured one from the Crystallography Open Database"}, "values": {"neel_temperature_K": 34, "mean_field_temperature_K": 52, "curie_weiss_temperature_K": -64, "model_keeps_the_order": true, "magnon_bandwidth_meV": 6.0, "fastest_magnon_speed_km_per_s": 3.7, "slowest_magnon_speed_km_per_s": 0.87, "mean_spins_with_what_they_induce_μB": {"Fe": 5.0}, "chief_couplings": [{"pair": "Fe–Fe", "distance_Å": 4.76, "neighbours": 1, "spins": "parallel", "J_meV": -0.44}, {"pair": "Fe–Fe", "distance_Å": 4.93, "neighbours": 1, "spins": "parallel", "J_meV": -0.84}, {"pair": "Fe–Fe", "distance_Å": 5.36, "neighbours": 2, "spins": "opposed", "J_meV": -0.31}, {"pair": "Fe–Fe", "distance_Å": 5.53, "neighbours": 2, "spins": "opposed", "J_meV": -1.14}, {"pair": "Fe–Fe", "distance_Å": 6.17, "neighbours": 2, "spins": "opposed", "J_meV": -2.96}, {"pair": "Fe–Fe", "distance_Å": 6.34, "neighbours": 2, "spins": "opposed", "J_meV": -2.93}, {"pair": "Fe–Fe", "distance_Å": 6.99, "neighbours": 1, "spins": "parallel", "J_meV": -0.02}, {"pair": "Fe–Fe", "distance_Å": 7.13, "neighbours": 1, "spins": "parallel", "J_meV": -0.01}, {"pair": "Fe–Fe", "distance_Å": 7.36, "neighbours": 2, "spins": "parallel", "J_meV": -0.08}, {"pair": "Fe–Fe", "distance_Å": 8.02, "neighbours": 2, "spins": "parallel", "J_meV": -0.02}, {"pair": "Fe–Fe", "distance_Å": 8.12, "neighbours": 2, "spins": "opposed", "J_meV": -0.15}, {"pair": "Fe–Fe", "distance_Å": 8.25, "neighbours": 2, "spins": "opposed", "J_meV": -0.01}, {"pair": "Fe–Fe", "distance_Å": 9.3, "neighbours": 1, "spins": "parallel", "J_meV": -0.02}]}, "ground_state": {"method": "r²SCAN+U", "program": "dft", "energy_above_hull_meV_per_atom": 0, "magnetic_order": "antiferromagnetic"}, "notes_on_the_results": {"notes": ["They are fitted to E = −Σ J e·e over pairs of unit vectors, so a positive J favours parallel spins. There are 14 couplings, out to 9.3 Å, which take in those of longer bonds. Of the couplings, 1 is too small to tell from none, and taken as none. The fit misses the energies by 0.01 meV per spin, where those energies span 15 meV per spin.", "All of one atom's couplings add up to: Fe +13.5 meV. In such a sum each counts as positive where it favours this order. In the model, parallel spins lie 15 meV per spin above this order, with the structure held.", "In the model this order is stable against every small turn, so no spiral, canting or other order lies lower."]}, "run_times": {"this_property": ["r²SCAN+U single point, 23 runs (spin-polarised): from 17 s (44 atoms, 3×3×3 k-mesh) to 68 s (88 atoms, 12 k-points) on 16 vCPUs, summing to 16 min.", "UppASD, classical Heisenberg Monte Carlo temperature scan with the model's ground state and spin waves (4 spins and 42 couplings per cell, supercells of some thousands of spins): 20 s on 16 vCPUs (Intel Xeon).", "Together these used 4.3 vCPU-hours."]}}